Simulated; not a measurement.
{"formula": "InGa7N8", "space_group": "Cm", "property": "point defect", "of": {"defect": "N on In's site"}, "method": {"name": "HSE06 supercell at one k-point, with the atoms held where r²SCAN left them after a search in PBEsol, and corrected for its size", "program": "VASP 6.6.1, with our DFT code for the band gap and the permittivities, and pydefect 0.10.1 for the correction", "known_error": "This sort of defect wasn't checked systematically, but donors' levels deeper than 0.1 eV were 0.3 eV from measured ones on average, and anion vacancies' 0.5 eV."}, "notes": ["Charges from +2 to 0 were calculated, in a supercell of 64 atoms whose images lie 10.0 Å apart. There, at one mean-value k-point, away from Γ, VASP relaxed nine defect structures with PBEsol, and then, with r²SCAN, the best at each charge that the defect held. A relaxation stops, often at its first step in the second functional, once it is predicted to gain under 4 meV more in the first or 8 meV in the second, and that gain is counted. One that runs out of steps may have up to 50 meV left. The size correction (after Kumagai and Oba) uses a static permittivity of 10.0 to 11.0 by axis.", "Only the nearest neighbours are listed, so longer bonds may be left out.", "The remaining notes are on the crystal's structure and ground state.", "The gap in r²SCAN is typically 20 to 30% too narrow, by our tests."], "caution": "Some of these results are doubtful; see the notes after them.", "structure": {"cell": {"a": 10.509, "b": 6.455, "c": 7.669, "beta": 133.15}, "sites": [["In", "2a", 0, 0, 0], ["Ga", "2a", 0.0865, 0, 0.6668], ["Ga", "2a", 0.501, 0, 0.0054], ["Ga", "2a", 0.578, 0, 0.6665], ["Ga", "4b", 0.2498, 0.2524, 0.5026], ["Ga", "4b", 0.3363, 0.2496, 0.1729], ["N", "2a", 0.2018, 0, 0.0009], ["N", "2a", 0.2747, 0, 0.6686], ["N", "2a", 0.69, 0, 0.0039], ["N", "2a", 0.7544, 0, 0.6489], ["N", "4b", 0.0246, 0.2636, 0.1807], ["N", "4b", 0.4376, 0.2522, 0.5038]], "relaxed_in": "r²SCAN", "starting_structure": "an ordered model of a disordered alloy, made by putting other elements into a structure from the Materials Project or the Crystallography Open Database and relaxing it with the learned potential PET-OMat"}, "values": {"host_band_gap_eV": 2.69, "stable_charges": null, "transition_levels": [{"charges": "+2/+1", "above_valence_band_eV": 0.75, "below_conduction_band_eV": 1.94}, {"charges": "+1/0", "above_valence_band_eV": 1.82, "below_conduction_band_eV": 0.88}]}, "ground_state": {"method": "r²SCAN", "program": "our DFT code", "energy_above_hull_meV_per_atom": 30, "magnetic_order": "none"}, "notes_on_the_results": {"notes": ["VASP then ran HSE06 on three of the defect's structures and on the perfect cell, with the atoms held. Those are the states that were stable in r²SCAN or might become so, and the hybrid hasn't tested any other charge. The valence-band top is the perfect cell's highest level, moved by r²SCAN's step from its k-point to the true top, and the gap of 2.7 eV is HSE06's by our DFT code.", "The study in r²SCAN has these doubts. A separate search, for the crystal's doping limits, found this defect lower, with a formation energy at the valence-band top of 8.88 eV at a charge of −1. So which charges are stable isn't settled, nor is any level or energy that this undercuts. The hybrid ran only on its structures, so a level beside a charge of −1 isn't settled here either.", "As the Fermi level rises through the gap, the defect's charge seems to go from +2 to +1, then 0. (+2/+1) lies 0.75 eV above the valence-band top and 1.94 eV below the conduction-band bottom. (+1/0) lies 1.82 eV above the valence-band top and 0.88 eV below the conduction-band bottom. No negative state was found to be stable in the gap.", "Counting from the valence-band top, the study from r²SCAN's energies, in the same gap, has (+2/+1) at 0.62 eV; (+1/0) at 1.90 eV.", "At a charge of +2, it has 4 N at 1.52 to 1.61 Å, where In had 4 N at 2.10 Å. At a charge of +1, with one unpaired electron and 77% of the atoms' spin on two N, it has 3 N at 1.47 Å, where In had 4 N at 2.10 Å, and lies 0.3 Å off the site. At a charge of 0, it has 3 N at 1.50 Å, where In had 4 N at 2.10 Å, and lies 0.3 Å off the site.", "No run was made at a negative charge, since the search stops where PBEsol shows no level of the defect's own for more electrons, so such a state isn't ruled out.", "HSE06 often makes so wide a gap too narrow, by a few tenths of an eV or, in the widest, by over 2 eV, so levels may lie further from one edge or both than is given, and one just inside the true gap may be missed."]}, "run_times": {"this_property": ["Our DFT code, r²SCAN single point (16 atoms, 45 k-points): 10 s on 4 vCPUs (AMD EPYC).", "Our DFT code, HSE06 single point (16 atoms, 45 k-points): 62 s on 16 vCPUs (AMD EPYC).", "Our DFT code, r²SCAN single point with band energies (16 atoms, 100 k-points, bands at 4 k-points): 15 s on 4 vCPUs (AMD EPYC).", "Our DFT code, r²SCAN DFPT Γ-point phonons, permittivity and Born charges with their ground state (16 atoms, 96 k-points, 336-point k-mesh for the density and further k-points of its own for the field's response): 2.1 min on 16 vCPUs (AMD EPYC).", "pydefect, finite-size charge corrections, 8 runs: 2 to 4 s each on 4 vCPUs, summing to 20 s.", "Its runs, timed or not, include those on the perfect crystal, and the semilocal search for the defect's structures."]}}